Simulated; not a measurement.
{"formula": "Cu2HgSiTe4", "space_group": "I-42m", "property": "Raman spectrum", "method": {"name": "harmonic modes at Γ, from force constants by displacements in r²SCAN+rVV10, and Born charges and Raman tensors by perturbation theory in r²SCAN, with Placzek's formula for a powder's areas at 532 nm and 300 K, off resonance", "program": "The DFT code, with our own scripts for the modes, their symmetries and their areas", "known_error": "In our tests on 40 insulators, half of 110 measured Raman lines were met within 1.4%, and nine in ten within 7%."}, "notes": ["Strongest means of largest area. Widths aren't calculated, and a narrow line may stand taller.", "Polar modes are given at their transverse frequencies, with only the Raman area that is scattered near those. Their longitudinal and oblique waves scatter at other frequencies, and are left out of the lines, the total and the shares.", "Stability away from Γ wasn't calculated.", "The values leave out spin–orbit coupling.", "The remaining notes are on the crystal's structure and ground state.", "The ground state's two gaps alone don't show whether spin–orbit coupling has inverted the bands.", "r²SCAN+rVV10 puts Cu's and Ag's filled d levels too high, so such a compound's gap is typically 0.6 to 1.1 eV too narrow, and can close.", "With spin–orbit coupling a gap in r²SCAN+rVV10 is usually too narrow, unless the bands are inverted, so it needn't be nearer the real one than the gap without."], "caution": "Some of these results are doubtful; see the notes after them.", "structure": {"cell": {"a": 6.117, "c": 11.78}, "sites": [["Cu", "4d", 0, 0.5, 0.25], ["Hg", "2a", 0, 0, 0], ["Si", "2b", 0, 0, 0.5], ["Te", "8i", 0.2295, 0.2295, 0.3646]], "relaxed_in": "r²SCAN+rVV10", "starting_structure": "a calculated one from the Materials Project"}, "values": {"lines_allowed_by_symmetry": 14, "strongest_line_cm-1": null, "strongest_line_percent_of_area": null, "strongest_line_efficiency_1e-9_per_cm_per_sr": null, "total_efficiency_1e-9_per_cm_per_sr": null, "lines": [{"frequency_cm-1": 35, "symmetry": "E", "area_percent_of_strongest": null, "kinetic_energy_and_motion": "Hg 44%, Te 38%, Cu 18%"}, {"frequency_cm-1": 52, "symmetry": "B2", "area_percent_of_strongest": null, "kinetic_energy_and_motion": "Hg 60%, Te 30%"}, {"frequency_cm-1": 65, "symmetry": "B1", "area_percent_of_strongest": null, "kinetic_energy_and_motion": "Cu 61%, Te 39%"}, {"frequency_cm-1": 81, "symmetry": "E", "area_percent_of_strongest": null, "kinetic_energy_and_motion": "Te 66%, Cu 24%"}, {"frequency_cm-1": 132, "symmetry": "A1", "area_percent_of_strongest": null, "kinetic_energy_and_motion": "Te 100%"}, {"frequency_cm-1": 147, "symmetry": "B2", "area_percent_of_strongest": null, "kinetic_energy_and_motion": "Te 54%, Cu 39%; stretches Cu–Te"}, {"frequency_cm-1": 151, "symmetry": "A1", "area_percent_of_strongest": null, "kinetic_energy_and_motion": "Te 100%"}, {"frequency_cm-1": 178, "symmetry": "E", "area_percent_of_strongest": null, "kinetic_energy_and_motion": "Cu 59%, Te 41%; stretches Cu–Te"}, {"frequency_cm-1": 321, "symmetry": "E", "area_percent_of_strongest": null, "kinetic_energy_and_motion": "Si 88%; stretches Si–Te"}, {"frequency_cm-1": 356, "symmetry": "B2", "area_percent_of_strongest": null, "kinetic_energy_and_motion": "Si 89%; stretches Si–Te"}], "other_lines_cm-1": [117, 141, 163, 173], "optical_modes_by_where_symmetry_allows_them": {"Raman": "2A1 + 2B1", "Raman and infrared": "4B2 + 6E", "neither Raman nor infrared": "A2"}, "mean_electronic_permittivity": null}, "ground_state": {"method": "r²SCAN+rVV10", "program": "dft", "energy_above_hull_meV_per_atom": 0, "magnetic_order": "none"}, "notes_on_the_results": {"notes": ["Of the 14 lines, 10 are described in full.", "In r²SCAN+rVV10 the crystal has almost no gap, so any laser would be in resonance.", "The response to a field didn't converge with the k-points.", "The DFT code puts the error of ε∞ at 4.4.", "In r²SCAN+rVV10 the least direct gap is only 0.34 eV, which is too small for us to rely on a response of third order.", "The program's own bound on the numerical error of the Raman tensors, in r²SCAN, stayed over a quarter of their largest entry on the meshes that were tried. That happens where the bands are light and the gap is narrow, and here the gap on the k-mesh is about 0.3 eV. So the lines' areas, the permittivity and any longitudinal frequency are unsettled, and nothing that rests on them counts as a value.", "Its lines under 50 cm⁻¹ aren't counted among the strongest, in the shares or in the efficiencies. They lie close to the laser's own line, and their areas go nearly as the inverse square of an unsure frequency. As calculated, and in percent of the strongest line above 50 cm⁻¹, the area is 27 at 35 cm⁻¹.", "By the unsettled areas, the line of largest area above 50 cm⁻¹, at 151 cm⁻¹ and of symmetry A1, has an efficiency of 29677 × 10⁻⁹ per cm and steradian, and 39% of the area of all the transverse lines above 50 cm⁻¹. Together, they have 75673 in the same unit.", "The Raman tensors hadn't settled with the k-points and the real-space grids. The DFT code bounds their error by 728% of the largest entry, and a strength goes as their square.", "With a least direct gap of only 0.34 eV in r²SCAN+rVV10, the Raman strengths are rough, and in our test a gap of 1.2 eV gave ZnO the wrong strongest line. They grow fast as a gap narrows, so any error in the gap shows in them, and a laser of 2.33 eV that is near the real gap, or above it, gives other strengths, by resonance."]}, "run_times": {"this_property": ["r²SCAN+rVV10 finite-difference Γ-point phonons with their ground state, 2 runs (8 atoms): 2.8 min (200 k-points) and 11 min (800 k-points) on 16 vCPUs (AMD EPYC).", "r²SCAN DFPT permittivity and Born charges with their ground state (8 atoms, 200 k-points, 800-point k-mesh for the field's response in a reduced basis): 5.8 min on 16 vCPUs (Intel Xeon).", "r²SCAN DFPT permittivity and Born charges with their ground state (8 atoms, 800 k-points, 1,920-point k-mesh for the field's response in a reduced basis): 26 min on 32 vCPUs (AMD EPYC).", "r²SCAN DFPT Raman tensors and χ⁽²⁾ with their ground state, 2 runs (8 atoms): 16 min (4×4×4 k-mesh, 288-point k-mesh for the field's response in a reduced basis) and 29 min (5×5×5 k-mesh, 640-point k-mesh for the field's response in a reduced basis) on 16 vCPUs (AMD EPYC).", "Together these used 31 vCPU-hours."]}}